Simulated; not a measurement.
{"formula": "VW2Cr", "space_group": "P4/mmm", "property": "Bader charges", "method": {"name": "r²SCAN, with Bader's analysis of the density", "program": "our DFT code", "known_error": "In our tests on over 100 crystals, our DFT code's and VASP's mean charges of an element differed by 0.01 e in the median, and by about 0.3 e at most, in perchlorates, where our DFT code's match a calculation with all the electrons."}, "notes": ["A Bader charge is not an oxidation state: in a salt it's usually smaller, and in an alloy it also counts how the atoms share the space.", "Our own script averages the atoms' charges, and gives any maximum of the density on a bond between two like atoms of a non-metal or metalloid to those atoms.", "Electrons between the atoms, as in an electride, count as an atom's unless the density has a maximum there.", "The values leave out spin–orbit coupling.", "The remaining notes are on the crystal's structure and ground state.", "r²SCAN puts the magnetic metals Cr, Fe and Co too low in energy beside many of their compounds, so one that has been made can seem unstable, most of all where that element is among its competing phases."], "structure": {"cell": {"a": 3.037, "c": 6.084}, "sites": [["V", "1a", 0, 0, 0], ["W", "2h", 0.5, 0.5, 0.2542], ["Cr", "1b", 0, 0, 0.5]], "relaxed_in": "r²SCAN", "starting_structure": "a calculated one from the Alexandria database"}, "values": {"mean_charges_e": {"V": 0.76, "W": -0.5, "Cr": 0.24}, "mean_basin_volumes_Å3": {"V": 9.9, "W": 17.6, "Cr": 10.9}}, "ground_state": {"method": "r²SCAN", "program": "our DFT code", "energy_above_hull_meV_per_atom": 85, "magnetic_order": "none"}, "run_times": {"this_property": ["Our DFT code, r²SCAN single point with Bader charges (4 atoms, 3,872 k-points): 39 s on 4 vCPUs (Intel Xeon)."]}}